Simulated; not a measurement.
{"formula": "U2AmO6", "space_group": "P2", "property": "refractive index and optical absorption", "method": {"name": "r²SCAN+U by independent particles, moved to HSE06's gap, without excitons, local fields, phonons or spin–orbit coupling", "program": "dft", "known_error": "In our test on PbTe, whose gap spin–orbit coupling nearly closes, this method falsely made it a solar cell of 28% efficiency."}, "notes": ["Spin–orbit coupling, which is left out, splits a partly filled f shell, and may change the gap and this spectrum markedly.", "The onsets share the error of HSE06's gap. In our tests on four magnetic dioxides of actinides, HSE06 missed the measured gap by 0.3 eV on average.", "Coordinates of k are in the reciprocal axes of the conventional cell.", "The remaining notes are on the crystal's structure and ground state.", "Nearly all the compounds of Am from which the hull is built are copies of like elements' compounds, so a missing competing phase is likelier than usual.", "A partly filled 5f shell has several states in r²SCAN, and a calculation can end in one that is up to 0.1 eV per atom above the lowest, with another gap and another ranking of the magnetic orders. An order of the 5f electrons can distort a crystal far more here than it really does: in our tests it strained a cubic one by 3.5%. In our tests against measurement, r²SCAN bound trivalent americium too weakly, by about 0.8 eV for each Am atom, and tetravalent by 0.4. So it can make americium divalent where it really isn't.", "The ground state's moments on uranium and americium are the spins alone, without the orbital moments that spin–orbit coupling brings. The real moments on uranium and americium, and their order, may be quite different, or they may vanish.", "r²SCAN puts the filled 5f levels of americium too high and the empty ones too low, so the real gap may be much wider than r²SCAN's, as it was by 1.5 to 2 eV in our tests of three dioxides.", "With spin–orbit coupling a gap in r²SCAN+U is usually too narrow, so it needn't be nearer the real one than the gap without.", "r²SCAN+U can choose the wrong magnetic order, or give one to a crystal that really has none."], "caution": "Some of these results are doubtful; see the notes after them.", "values": {"refractive_index_at_long_wavelengths": 2.68, "electronic_permittivity": 7.17, "refractive_index_at_589_nm": 2.17, "refractive_index_at_589_nm_by_polarisation": {"nearly perpendicular to the bc plane": 1.87, "along b": 2.27, "at 5° from c": 2.39}, "birefringence_at_long_wavelengths": 0.288, "birefringence_at_589_nm": 0.516, "abbe_number": null, "onset_of_direct_absorption_at_1_per_μm_eV": 1.28, "onset_above_band_gap_eV": 0.1, "onset_of_direct_absorption_at_10_per_μm_eV": 1.37, "direct_absorption_at_589_nm_per_μm": 17, "efficiency_of_an_ideal_solar_cell_0.5_μm_thick_by_direct_absorption_percent": 29.6}, "structure": {"cell": {"a": 6.67, "b": 3.971, "c": 9.184, "beta": 90.81}, "sites": [["U", "2e", 0.167, 0, 0.6674], ["U", "2e", 0.333, 0.5015, 0.332], ["Am", "1a", 0, 0.5042, 0], ["Am", "1c", 0.5, 0.0013, 0], ["O", "2e", 0.0113, 0.507, 0.266], ["O", "2e", 0.166, 0.004, 0.9061], ["O", "2e", 0.1725, 0.0055, 0.4189], ["O", "2e", 0.3385, 0.5012, 0.1003], ["O", "2e", 0.3383, 0.5006, 0.5784], ["O", "2e", 0.4957, 0.9993, 0.2661]], "relaxed_in": "r²SCAN+U (U = 1 eV on uranium)", "starting_structure": "a guess, made by putting other elements into another crystal's structure, with its cell estimated from like compounds, by learned potentials and a fit to DFT's volumes"}, "ground_state": {"method": "r²SCAN+U", "program": "dft", "energy_above_hull_meV_per_atom": 21, "magnetic_order": "ferromagnetic"}, "notes_on_the_results": {"notes": ["Spin–orbit coupling takes much of r²SCAN+U's gap, so this spectrum, which lacks it, may be far from the real one.", "Every transition is moved up by 0.95 eV, which makes the least direct gap 1.27 eV, as in HSE06. The band gap in HSE06 is 1.18 eV, and without phonons nothing is absorbed between the two.", "The transition across r²SCAN+U's least direct gap, at the zone-boundary point k = (0.5, 0, 0), is forbidden or nearly so: its Kane energy 2|p|²/m is under 0.01 eV. No transition at that point up to 3.0 eV higher has a mean Kane energy of 1 eV. But absorption is strong just above that gap, so the transition across the least direct gap doesn't describe the edge.", "The polarisations' onsets lie close together: their spread, from where one reaches 1 per μm to where all do, is 0.03 eV.", "Up to 8 eV, the mean ε₂, smoothed by 0.1 eV, has peaks of 5.3 at 1.6 eV and 4.6 at 5.4 eV.", "Light of 589 nm lies above the direct gap, so the index there is the real part of a complex one, which we haven't tested and which can change fast with the wavelength. The mean index doesn't rise from 656 nm to 486, where it is 2.63 and 2.04, so it has no Abbe number.", "Sunlight (AM1.5G) offers 40.9 mA/cm² above the band gap of 1.18 eV, of which a film 500 nm thick on a mirror, with no reflection at its front, absorbs 36.3 by direct transitions. With only the radiative loss of a perfect absorber with that gap, a film's efficiency would be 29.6%. That is as uncertain as the absorption near the edge.", "The shift exceeds the gap that it corrects, so the strength of the absorption near the edge is uncertain. Where that absorption is strong, the index is uncertain too, even at long wavelengths. In a magnet one shift for all transitions is crude, and those within an ion's own shell, which colour many such crystals, are missing. With uranium and Am, spin–orbit coupling could lower the edge by anything from almost nothing to about 1.2 eV, and no value from this spectrum is corrected for that. If p, d or f levels of uranium and Am form a band edge, spin–orbit coupling mixes them, which can brighten a weak or forbidden transition, though not one that parity forbids. r²SCAN+U misplaces the f levels of uranium and Am, so the transitions from or to them are unreliable.", "The remaining notes are on the crystal's structure and ground state.", "The crystal's structure is within 0.1 Å of space group P2/m.", "The crystal's relaxation began in space group P-3m1 with 9 atoms in the primitive cell, and didn't keep that symmetry.", "Two compounds that might be among its lowest competing phases, U₅Am₅O₁₉ (structure by analogy, space group P1, with 29 atoms in its primitive cell) and U₉AmO₂₀ (structure by analogy, space group P-1, with 30 atoms in its primitive cell), went uncalculated, so the energy above the hull may be too low."]}, "run_times": {"this_property": ["HSE06 single point with band energies, 2 runs (18 atoms, 36 k-points, bands at 6 k-points, spin-polarised): 15 to 59 min each on 16 vCPUs.", "PBEsol+U single point, 2 runs (18 atoms, 18 k-points, spin-polarised): 66 s to 5.4 min each on 4 vCPUs (Intel Xeon).", "PBEsol+U search for the lowest filling of the orbitals (18 atoms, 18 k-points, spin-polarised, light settings): 5.2 min on 4 vCPUs (Intel Xeon).", "r²SCAN+U single point with independent-particle optics, 2 runs (18 atoms, 160 k-points, spin-polarised): 2.5 min (1 k-point for the optics, 94 empty bands) and 14 min (125 empty bands, k·p interpolation between the k-points) on 16 vCPUs (AMD EPYC).", "Together these used 25 vCPU-hours."]}}